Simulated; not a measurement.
{"formula": "V3O2F6", "space_group": "P-1", "property": "magnetic ordering temperature, exchange couplings and magnons", "method": {"name": "r²SCAN+U (U = 1 eV on V) fit to collinear orders' energies, with a classical Monte Carlo", "program": "The DFT code and UppASD 6.0.2", "known_error": "On oxides and fluorides with a U it was mostly too low, and came within a quarter of the measured ordering temperature for 7 of 9 in our first test but only 1 of 11 in a second, where it gave 0.1 to 2 times the measured one, and it was far too high for a ferromagnetic iodide."}, "notes": ["The magnons are from linear spin-wave theory without anisotropy.", "The Curie–Weiss temperature is much rougher than an ordering temperature, and can have the wrong sign where couplings compete.", "A coupling's neighbours are the number of such pairs that an atom of its first site has, on average.", "With a U the couplings and magnons may still be too strong. Classical spins order too low, which can hide that in the temperature.", "An element's sites are numbered as they come in the structure.", "The remaining notes are on the crystal's structure and ground state.", "In our tests on five chlorides and bromides, the gap in r²SCAN with a U was up to 1.5 eV too narrow. We have tested no fluoride, whose gap may be several eV too narrow.", "r²SCAN+U can choose the wrong magnetic order, or give one to a crystal that really has none."], "caution": "Some of these results are doubtful; see the notes after them.", "values": {"neel_temperature_K": 92, "mean_field_temperature_K": 266, "curie_weiss_temperature_K": 196, "model_keeps_the_order": true, "magnon_bandwidth_meV": 189, "fastest_magnon_speed_km_per_s": 5.5, "slowest_magnon_speed_km_per_s": 2.1, "mean_spins_with_what_they_induce_μB": {"V1": 2.0, "V2": 2.0, "V3": 1.0}, "chief_couplings": [{"pair": "V1–V3", "distance_Å": 3.05, "neighbours": 1, "spins": "parallel", "J_meV": 2.7}, {"pair": "V1–V3", "distance_Å": 3.16, "neighbours": 1, "spins": "parallel", "J_meV": 5.8}, {"pair": "V1–V2", "distance_Å": 3.32, "neighbours": 1, "spins": "parallel", "J_meV": 26.7}, {"pair": "V1–V2", "distance_Å": 3.61, "neighbours": 1, "spins": "parallel", "J_meV": 0.9}, {"pair": "V1–V2", "distance_Å": 3.66, "neighbours": 1, "spins": "opposed", "J_meV": -4.3}, {"pair": "V1–V2", "distance_Å": 3.8, "neighbours": 1, "spins": "parallel", "J_meV": 1.9}, {"pair": "V2–V3", "distance_Å": 3.46, "neighbours": 1, "spins": "parallel", "J_meV": 49.9}, {"pair": "V2–V3", "distance_Å": 3.62, "neighbours": 1, "spins": "parallel", "J_meV": 2.9}, {"pair": "V2–V3", "distance_Å": 3.72, "neighbours": 1, "spins": "parallel", "J_meV": 1.6}, {"pair": "V3–V3", "distance_Å": 4.51, "neighbours": 1, "spins": "parallel", "J_meV": 1.9}]}, "structure": {"cell": {"a": 5.065, "b": 7.076, "c": 7.453, "alpha": 101.43, "beta": 91.79, "gamma": 90.63}, "sites": [["V", "2i", 0.2076, 0.3426, 0.18], ["V", "2i", 0.242, 0.3246, 0.687], ["V", "2i", 0.2751, 0.8338, 0.6761], ["O", "2i", 0.1077, 0.5753, 0.6996], ["O", "2i", 0.3529, 0.063, 0.673], ["F", "2i", 0.041, 0.093, 0.1891], ["F", "2i", 0.0881, 0.7857, 0.4402], ["F", "2i", 0.0909, 0.3232, 0.9272], ["F", "2i", 0.4049, 0.3143, 0.4325], ["F", "2i", 0.4231, 0.5706, 0.1912], ["F", "2i", 0.4807, 0.8115, 0.8922]], "relaxed_in": "r²SCAN+U (U = 1 eV on V)", "starting_structure": "a calculated one from the Alexandria database"}, "ground_state": {"method": "r²SCAN+U", "program": "dft", "energy_above_hull_meV_per_atom": 65, "magnetic_order": "antiferromagnetic"}, "notes_on_the_results": {"notes": ["The couplings are from the energies of collinear orders, with the relaxed crystal held. 26 runs were made, in cells of up to 44 atoms, of which 2 are left out, for moments that changed their sizes or directions. The k-meshes have 36 to 72 points.", "They are fitted to E = −Σ J e·e over pairs of unit vectors, so a positive J favours parallel spins. There are 16 couplings, out to 4.7 Å, which take in those of longer bonds. Of the couplings, 6 are too small to tell from none, and taken as none. The fit misses the energies by 0.57 meV per spin, where those energies span 60 meV per spin. With only 8 of the couplings it misses by 1.0, so the others may be standing in for something else, and the results are rough.", "All of one atom's couplings add up to: V1 +42.4, V2 +88.2, V3 +64.7 meV. In such a sum each counts as positive where it favours this order. In the model, parallel spins lie 2.9 meV per spin above this order, with the structure held.", "In the model this order is stable against every small turn, so no spiral, canting or other order lies lower.", "With the same couplings, quantum spins that all had one S would have mean-field and Curie–Weiss temperatures (S + 1)/S times as large as these classical ones. But the model's moments differ in size, and if the real spins do too, no such factor holds.", "The remaining notes are on the crystal's structure and ground state.", "Another structure of this formula, one from Alexandria in space group P-1 too but with its atoms arranged differently, lies 40 meV per atom below the crystal."]}, "run_times": {"this_property": ["r²SCAN+U single point, 26 runs (spin-polarised): from 20 s (22 atoms, 72 k-points) to 76 s (44 atoms, 36 k-points) on 16 vCPUs, summing to 17 min.", "UppASD, classical Heisenberg Monte Carlo temperature scan with the model's ground state and spin waves (12 spins and 38 couplings per cell, supercells of some thousands of spins): 48 s on 16 vCPUs (AMD EPYC).", "Together these used 4.7 vCPU-hours."]}}